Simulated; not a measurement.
{"formula": "Cu3PS4", "space_group": "Pmn2_1", "property": "vacancy", "of": {"defect": "Cu vacancy", "site": ["Cu", "2a", 0, 0.1514, 0], "charge": 0}, "method": {"name": "r²SCAN supercell, relaxed in a fixed cell", "program": "dft", "known_error": "In 25 pure metals the vacancy's energy was 0.3 eV from the measured one on average and up to 1.1 eV off, and five vacancies other than O's in compounds with a gap were 0.2 to 1.1 eV too low; no alloy or metallic compound was checked, and of magnetic compounds only two oxides, whose O vacancies were 0.3 and 0.9 eV too high."}, "notes": ["It is in a supercell of 64 atoms that repeats every 11.3 Å.", "In the compound the chemical potential of Cu is at most its element's, and wherever it is lower, the vacancy costs less by as much.", "This functional tends to spread holes that may really be localised, with a distortion and a deep level, and no starting structure was made to localise one.", "Only the neutral defect was calculated, though in a crystal with a gap a charged one may cost less.", "An element's sites are numbered in the order in which the structure lists them.", "The remaining notes are on the crystal's structure and ground state.", "r²SCAN puts Cu's and Ag's filled d levels too high, so such a compound's gap is typically 0.6 to 1.1 eV too narrow, and can close."], "caution": "Some of these results are doubtful; see the notes after them.", "structure": {"cell": {"a": 7.219, "b": 6.291, "c": 6.039}, "sites": [["Cu", "2a", 0, 0.1514, 0], ["Cu", "4b", 0.247, 0.3248, 0.4923], ["P", "2a", 0, 0.8256, 0.5026], ["S", "2a", 0, 0.1355, 0.6231], ["S", "2a", 0, 0.8213, 0.1581], ["S", "4b", 0.2372, 0.668, 0.6182]], "relaxed_in": "r²SCAN", "starting_structure": "a measured one from the Crystallography Open Database"}, "values": {"formation_energy_with_its_atom_put_in_its_element_eV": 0.37, "the_same_with_no_atom_moved_eV": 0.53, "element_as": "fcc Cu (space group Fm-3m)", "change_of_net_moment_muB": null}, "ground_state": {"method": "r²SCAN", "program": "dft", "energy_above_hull_meV_per_atom": 0, "magnetic_order": "none"}, "notes_on_the_results": {"notes": ["Of the sites that DFT relaxed, the cheapest is Cu1.", "Relaxing moves the nearest atoms: 4 S by between 0.09 Å inwards and 0.02 Å outwards.", "It has no moment in this cell, where both spins share an odd number of electrons equally, though a lone vacancy would have at least one unpaired. The crystal's gap in r²SCAN is 1.39 eV, and the vacancy leaves 1.0 holes in the valence band or near it. Electrons or holes crowd the band of so small a cell, and an estimate of that, 0.09 eV, has been taken off the energy.", "A learned potential (PET-OMat) gave DFT its first guesses, and found no other low minimum by pushing the atoms around this vacancy. Also relaxed: Cu2, at the same energy (its largest move is S's 0.11 Å)."]}, "run_times": {"this_property": ["The learned potential PET-OMat, relaxations of a supercell with a vacancy (63 atoms, 2 defect positions): 48 s on 16 vCPUs (AMD EPYC).", "r²SCAN relaxation in a fixed cell, 3 runs (8 k-points, 4 steps): from 77 s to 3.1 min (both of those: 63 atoms) on 16 vCPUs, summing to 7.4 min.", "r²SCAN single point, 8 runs (63 atoms): from 37 s (16 k-points) to 2.1 min (8 k-points, spin-polarised) on 16 vCPUs, summing to 10 min.", "r²SCAN single point, 2 runs (16 atoms): 8 s (32 k-points) and 28 s (64 k-points) on 4 vCPUs.", "Together these used 5.0 vCPU-hours.", "Its runs, timed or not, include those on the perfect crystal, but not any shared ones behind its element's energy."]}}